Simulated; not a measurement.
{"formula": "Ba2PdPt4Sb3", "space_group": "P-4m2", "property": "Mössbauer parameters", "of": {"nucleus": "121Sb"}, "method": {"name": "r²SCAN", "program": "dft", "known_error": "In our tests its isomer shifts missed 16 measured ones by 0.5 mm/s on average, and its quadrupole couplings missed 83 measured ones of various elements, three of them Sb's, by 10% in the median."}, "notes": ["The parameters are for atoms at rest. Velocities are for the γ ray of 37.13 keV. The coupling is eQVzz, for the ground level's tabulated quadrupole moment Q of −543 mb (Stone, IAEA, INDC(NDS)-0833, 2021). A site's number counts its element's sites in the structure's order.", "The isomer shift is against InSb, from the density at the nucleus by a straight line that is fitted to the measured shifts of 16 sites. In our tests that line put InSb itself at +0.47 mm/s, and not at zero. How well it ranks similar crystals hasn't been tested.", "Spin–orbit coupling is left out, which can move the gradients at and beside Pt and Sb. In our tests it moved some heavy elements' by next to nothing, and Bi's in Bi₂Se₃ by over half."], "caution": "Some of these results are doubtful; see the notes after them.", "values": {"sites": {"Sb1": {"isomer_shift_mm_per_s": 0.82, "quadrupole_coupling_mm_per_s": 2.61, "Vzz_1e21_V_per_m2": -5.95, "asymmetry": 0, "Vzz_axis": "along c"}, "Sb2": {"isomer_shift_mm_per_s": 1.3, "quadrupole_coupling_mm_per_s": 0.59, "Vzz_1e21_V_per_m2": -1.35, "asymmetry": 0.7, "Vzz_axis": "along c (towards a neighbouring Pt)"}}, "mean_isomer_shift_mm_per_s": 1.14}, "structure": {"cell": {"a": 4.717, "c": 10.539}, "sites": [["Ba", "2g", 0, 0.5, 0.2429], ["Pd", "1a", 0, 0, 0], ["Pt", "1c", 0.5, 0.5, 0.5], ["Pt", "1d", 0, 0, 0.5], ["Pt", "2g", 0, 0.5, 0.8757], ["Sb", "1b", 0.5, 0.5, 0], ["Sb", "2g", 0, 0.5, 0.625]], "relaxed_in": "r²SCAN", "starting_structure": "a calculated one from the Alexandria database"}, "ground_state": {"method": "r²SCAN", "program": "dft", "energy_above_hull_meV_per_atom": 32, "magnetic_order": "none"}, "notes_on_the_results": {"notes": ["At Sb2, a coarser mesh of k-points changes the quadrupole coupling by 0.04 mm/s.", "By Löwdin's projections, Sb1's valence shell holds 1.55 s and 3.45 p electrons, of which the p orbital along the axis of Vzz holds 1.16 electrons, and the two across it 1.14 each on average; Sb2's valence shell holds 1.56 s and 3.37 p electrons, of which the p orbital along the axis of Vzz holds 1.12 electrons, and the two across it 1.13 each on average. These counts move charge from anions to cations, so they compare only between sites with like neighbours, and to about 0.03 electron. In our tests an imbalance of under 0.2 electron followed the gradient poorly. In a few test crystals an s electron was worth about −19 mm/s of shift, and a p electron +1."]}, "run_times": {"this_property": ["r²SCAN single point with electric field gradients (10 atoms, 1,690 k-points): 30 s on 16 vCPUs (AMD EPYC).", "r²SCAN single point with electric field gradients (10 atoms, 768 k-points): 63 s on 4 vCPUs (AMD EPYC).", "r²SCAN single point (10 atoms, 384 k-points): 48 s on 4 vCPUs (AMD EPYC).", "Together these used 15 vCPU-minutes."]}}